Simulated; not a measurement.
{"formula": "Ba3YMo2O9", "space_group": "Cm", "property": "magnetic ground state among collinear orders", "method": {"name": "r²SCAN+U (U = 2.7 eV on Mo)", "program": "dft", "known_error": "On oxides and halides with a U in our tests, it told rightly whether a magnet has a net moment or is an antiferromagnet in 158 of 184, missed measured ordered moments by 0.3 μB on average, and gave an order to 10 of 11 that really have none. Its competing phases and elements may have used any of our builds. Put on one zero, their energies agreed within 0.13 meV per atom in nine of ten, but about one magnetic run in fifty ended in another state."}, "notes": ["The moments are spins alone, and a site's is that within a sphere whose radius is about 0.4 of its atom's shortest bond. That holds only a third to three quarters of a 4d or 5d ion's spin.", "A label such as Mo1 counts that element's sites, in the structure's order.", "The gap in r²SCAN+U may be too narrow, but a U on Mo or W can also open a gap in a crystal that is really a metal.", "With a U, an order of the d orbitals can distort a crystal far more than it really does."], "caution": "Some of these results are doubtful; see the notes after them.", "structure": {"cell": {"a": 10.206, "b": 5.887, "c": 7.222, "beta": 90.05}, "sites": [["Ba", "2a", 0, 0, 0], ["Ba", "2a", 0.3293, 0, 0.3373], ["Ba", "2a", 0.664, 0, 0.6736], ["Y", "2a", 0.9982, 0, 0.5045], ["Mo", "2a", 0.3306, 0, 0.8421], ["Mo", "2a", 0.664, 0, 0.164], ["O", "2a", 0.169, 0, 0.6811], ["O", "2a", 0.5115, 0, 0.0056], ["O", "2a", 0.8158, 0, 0.3196], ["O", "4b", 0.0826, 0.2643, 0.3204], ["O", "4b", 0.2501, 0.2487, 0.0067], ["O", "4b", 0.4074, 0.2371, 0.6832]], "relaxed_in": "r²SCAN+U (U = 2.7 eV on Mo)", "starting_structure": "a calculated one from the Alexandria database"}, "values": {"magnetic_order": "antiferromagnetic", "kind_of_order_is_decided_in_this_method": true, "net_moment_μB_per_formula_unit": 0.0, "site_moments_μB": {"Mo1": [1.01, -1.01], "Mo2": [0.53, -0.53], "O1": [0.03, -0.03]}, "list_of_orders": [{"order": "the ground state's order (spins opposed in all of the Mo1–Mo2 pairs at 4.11 Å, none at 4.12 Å and 1/3 at 5.96 Å)", "energy_meV_per_magnetic_atom": -5.5}, {"order": "spins opposed in none of the Mo1–Mo2 pairs at 4.11 Å, half at 4.12 Å and 1/3 at 5.96 Å", "energy_meV_per_magnetic_atom": -4.6}, {"order": "spins opposed in all of the Mo1–Mo2 pairs at 4.11 Å, none at 4.12 Å and 2/3 at 5.96 Å", "energy_meV_per_magnetic_atom": -3.7}, {"order": "spins opposed in none of the Mo1–Mo2 pairs at 4.11 Å, half at 4.12 Å and 2/3 at 5.96 Å", "energy_meV_per_magnetic_atom": -2.4}, {"order": "parallel spins", "energy_meV_per_magnetic_atom": 0}, {"order": "spins opposed in all of the Mo1–Mo2 pairs at 4.11 Å, all at 4.12 Å and none at 5.96 Å", "energy_meV_per_magnetic_atom": 45}]}, "ground_state": {"method": "r²SCAN+U", "program": "dft", "energy_above_hull_meV_per_atom": 0}, "notes_on_the_results": {"notes": ["By their coarse meshes of k-points, the list's energies can be several meV off.", "The crystal's relaxation began in space group P-3m1 with 15 atoms in the primitive cell, and didn't keep that symmetry.", "Spins are opposed in 1/3 of the Mo1–Mo2 pairs at 4.12 Å and in 2/3 of the Mo1–Mo1 pairs at 5.89 Å. The spins form (100) layers 1.7 to 3.4 Å apart, two up and two down. The pairs that O bridges at over 140° are Mo–O–Mo at 4.12 Å (176 to 178°), 1/3 opposed.", "This is the lowest state found from 13 collinear starts. The list's distances and energies, per Mo, are from rougher runs with fewer k-points, on the structure relaxed from parallel spins. With the two compared states relaxed and with the full k-points, this state lies 5.9 meV per Mo below parallel spins. The list leaves out further states, from +1.7 up.", "The electrons with a U may settle in several states, and this is the lowest that a search found in this cell. The orbitals with a U have less symmetry than the starting structure, and the atoms were free to follow. A run that starts from free atoms' orbitals, with high parallel spins, ends instead in a metal. That lies 10 meV per atom above the lowest state that a search of the orbitals finds, with both on a starting guess that a learned potential had relaxed and DFT hadn't."]}}